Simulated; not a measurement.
{"formula": "Ca2LaRuO6", "space_group": "P2_1/c", "property": "effective masses", "method": {"name": "r²SCAN without spin–orbit coupling or phonons, as the bare bands' conductivity masses, averaged over each edge's carriers at 300 K", "program": "The DFT code and BoltzTraP2 26.3.1"}, "notes": ["A carrier's mass is the harmonic mean over directions.", "The distance to the next band is the least at one k-point, among the states within 0.1 eV of the edge.", "The moments are held in their order, which a real crystal may have lost at 300 K. Another order, even of nearly the same energy, can halve or double a heavy mass.", "The remaining notes are on the crystal's structure and ground state.", "r²SCAN can choose the wrong magnetic order, or give one to a crystal that really has none."], "caution": "Some of these results are doubtful; see the notes after them.", "values": {"electron_mass_mₑ": 5.0, "electron_masses_by_direction_mₑ": {"along b": 2.5, "at 18° from the normal to the bc plane": 6.2, "at 18° from c": 31}, "electron_density_of_states_mass_mₑ": 5.7, "effective_density_of_conduction_states_at_300_K_per_cm3": 3.4e+20, "distance_to_the_next_conduction_band_of_its_spin_eV": 0.0, "hole_mass_mₑ": 6.4, "hole_masses_by_direction_mₑ": {"along b": 5.2, "at 23° from the normal to the bc plane": 5.3, "at 4° from [10−1]": 11}, "hole_density_of_states_mass_mₑ": 4.9, "effective_density_of_valence_states_at_300_K_per_cm3": 2.7e+20, "distance_to_the_next_valence_band_of_its_spin_eV": 0.0}, "structure": {"cell": {"a": 5.597, "b": 5.959, "c": 9.906, "beta": 124.62}, "sites": [["Ca", "4e", 0.2504, 0.0525, 0.736], ["La", "2a", 0, 0, 0], ["Ru", "2d", 0.5, 0, 0.5], ["O", "4e", 0.1571, 0.0733, 0.2791], ["O", "4e", 0.2567, 0.6701, 0.0454], ["O", "4e", 0.4196, 0.228, 0.0834]], "relaxed_in": "r²SCAN", "starting_structure": "a guess, made by putting other elements into a known structure and scaling its cell"}, "ground_state": {"method": "r²SCAN", "program": "dft", "energy_above_hull_meV_per_atom": 83, "magnetic_order": "antiferromagnetic"}, "notes_on_the_results": {"notes": ["The gap of these bands, 1.55 eV, is well under HSE06's, 2.86, so their edges may be other states than the real ones, or have other shapes.", "The magnetic cell is twice as large as the crystal's primitive cell. That folds the bands, so the next band can be the same one, brought from another wavevector.", "The remaining notes are on the crystal's structure and ground state.", "The crystal lies 83 meV per atom above another structure of this formula, one from the Materials Project in space group Pc.", "Without a U, the gap in r²SCAN of a compound with moments on an open d shell can be several times too narrow.", "The ground state leaves out spin–orbit coupling, which is strong on Ru, and can change or remove the moments, and with them the order and any gap."], "on_the_method": {"known_error": "We have no test on magnets or on bands as narrow as its electrons' and holes', whose masses depend strongly on the functional, and whose real carriers often hop as small polarons."}}, "run_times": {"this_property": ["r²SCAN single point with band energies, 7 runs (40 atoms, 80 k-points, spin-polarised): from 35 s (bands at 33 k-points) to 2.6 min (bands at 160 k-points) on 16 vCPUs, summing to 13 min.", "BoltzTraP2, band interpolation and Boltzmann transport (40 atoms, 24 bands, 488 irreducible k-points): 7 s on 4 vCPUs (AMD EPYC).", "Together these used 3.6 vCPU-hours."]}}